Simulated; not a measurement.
{"formula": "In3CrO6", "space_group": "R-3", "property": "orbital make-up of the electronic states", "method": {"name": "r²SCAN+U (U = 1 eV on Cr), with Löwdin's projections of the states", "program": "our DFT code", "known_error": "In our tests on eleven compounds of Cr to Ni, VASP's U, which acts on other orbitals than our DFT code's, gave the d states 1 to 9 points more of the valence edge, in one made the lowest empty state another band's, and moved the d states' centre up by up to 0.4 eV and the anion's p down by up to 0.6 in the five where those were compared, while another choice of orbitals often changes a share by 10 to 60% of itself."}, "notes": ["Our DFT code projects the states on free atoms' orbitals, made orthogonal by Löwdin's method, and our own script averages over energy, so counts and shares are approximate.", "A shell's centre is the mean energy of the middle 80% of its filled states, over all its element's atoms, and its marks are the means around their 10% and 90% points. Its count includes its share of the bonds, so a formally empty shell has one too.", "What a shell has below the lowest energy that is counted, as in the 2s bands of N, O and F, is left out, so its count can be short.", "Energies are from the valence-band top, and states are counted down to −12 eV, or −17 for In 5s. A shell may have gaps between its marks, so its centre is a mean and needn't be a level. Weight in a distant band can pull a mark far out, and the centre too.", "The U lowers the filled states of the shell that it acts on and raises the empty ones, so these figures depend on its size.", "The shares of the highest filled and the lowest empty state are means over any states that are degenerate with them. Those within 0.3 eV can differ, since a flatter band nearby can outweigh that state.", "These states are calculated without spin–orbit coupling, which would split In 5p.", "The remaining notes are on the crystal's structure and ground state.", "In our tests on oxides, the gap in r²SCAN with a U missed measured ones by 0.5 eV on average, and was about as often too wide as too narrow.", "r²SCAN+U can choose the wrong magnetic order, or give one to a crystal that really has none."], "caution": "Some of these results are doubtful; see the notes after them.", "structure": {"cell": {"a": 8.954, "c": 10.575}, "sites": [["In", "18f", 0.0421, 0.2667, 0.2069], ["Cr", "3a", 0, 0, 0], ["Cr", "3b", 0, 0, 0.5], ["O", "18f", 0.0245, 0.2046, 0.4031], ["O", "18f", 0.0269, 0.185, 0.8823]], "relaxed_in": "r²SCAN+U (U = 1 eV on Cr)", "starting_structure": "a calculated one from the Alexandria database"}, "values": {"filled_shells": {"In 5s": {"electrons_per_atom": 0.6, "centre_eV": -5.26, "lower_mark_eV": -6.1, "upper_mark_eV": -2.5}, "In 5p": {"electrons_per_atom": 0.7, "centre_eV": -3.56, "lower_mark_eV": -5.0, "upper_mark_eV": -1.6}, "Cr 3d": {"electrons_per_atom": 4.0, "centre_eV": -1.65, "lower_mark_eV": -4.9, "upper_mark_eV": -0.1}, "O 2p": {"electrons_per_atom": 4.9, "centre_eV": -2.75, "lower_mark_eV": -5.2, "upper_mark_eV": -1.0}}, "shares_within_0.3_eV_of_the_valence_band_top_percent": {"Cr 3d": 64, "O 2p": 29, "In 5p": 3, "In 5s": 2, "the rest": 2}, "shares_within_0.3_eV_of_the_conduction_band_bottom_percent": {"In 5s": 43, "O 2p": 12, "In 5p": 4, "Cr 3d": 1, "the rest": 41}, "shares_of_the_highest_filled_state_percent": {"Cr 3d": 66, "O 2p": 26, "In 5p": 5, "In 5s": 1, "the rest": 2}, "shares_of_the_lowest_empty_state_percent": {"In 5s": 47, "O 2p": 7, "the rest": 45}}, "ground_state": {"method": "r²SCAN+U", "program": "our DFT code", "energy_above_hull_meV_per_atom": 13, "magnetic_order": "ferrimagnetic", "kind_of_order_is_decided_in_this_method": false}, "notes_on_the_results": {"notes": ["The rest of the states lies in shells that aren't named, such as most elements' outer s, or in no orbital, as between the atoms. At the conduction-band bottom it is so large that the named shells are a poor description. Most metals' empty p shells aren't projected on, so their neighbours' counts and shares take in part of that weight.", "The remaining notes are on the crystal's structure and ground state.", "The magnetic order is undecided, since the lowest states are too close to rank with confidence. Its opposed Cr moments are equal, as in an antiferromagnet, and it counts as ferrimagnetic only because no symmetry relates their sites."]}, "run_times": {"this_property": ["Our DFT code, r²SCAN+U single point with density of states (20 atoms, 4×4×4 k-mesh, 9×9×9 k-mesh for the density of states, spin-polarised): 44 s on 16 vCPUs (AMD EPYC)."]}}